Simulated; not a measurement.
{"defect": "a vacancy of Si", "place": "5.4 Å into the Si from interface 1, Si(001) under Si₃N₄", "stack": "Si₃N₄ on Si(001)", "series": ["the Si vacancy in a stack of Si₃N₄ on Si(001), by its depth at interface 1, Si(001) under Si₃N₄"], "model": "The clean cell has 253 atoms and is 11.5 × 11.5 Å in the plane. It repeats 19 Å of Si and 10 Å of amorphous Si₃N₄, with no vacuum. In the plane the Si has r²SCAN's lattice constant (a = 5.444 Å). The film is one small network of about 2.9 g/cm³, which stands in for the glass. 12% of its atoms are H, which its band edges and permittivity leave out. The channel's atoms with one, two and three bonds to N number 1, 6 and 2 at interface 1, and 2, 5 and 3 at interface 2. The cell has one twofold N atom and one fourfold N atom. The cell is one of 48 networks that were annealed by switching bonds under a model of springs, with 18 H atoms on chosen sorts of site. The learned potential PET-MAD relaxed the lowest, and r²SCAN chose among eight for a low energy, a clean gap, a small field in the channel and a usual density. The cell was aged until 47 anneals and pushes with PET-MAD proposed nothing that r²SCAN put 0.01 eV lower. r²SCAN then relaxed its atoms and its period. A real interface has many local structures, and this is only one.", "method": "Plane-wave PAW DFT in our DFT code, with waves that fade out about a cutoff of 510 eV and end at 561, the one k-point (¼, ¼, ¼) and 0.01 eV of Gaussian smearing. The meta-GGA r²SCAN and the screened hybrid HSE06 each relaxed all the atoms, at a fixed lattice. The learned potential PET-MAD, which knows no charge, relaxed 66 starts near this site and proposed 22 forms. Rough neutral single points, and then the relaxed states' orbitals, suggested which charges could be stable with the Fermi level between about -0.2 and 1.4 eV on HSE06's scale below. No charge past ±4 was tried, nor past ±2 in a cell that differs from the clean one only by an O atom or an added H. r²SCAN relaxed the likeliest forms, and some that were built by rule, with the charge +4, +3, +2, +1, 0, −1, −2, −3 or −4. In each charge that it held, it also relaxed any new form among the lowest two that another learned potential found from those forms and 32 or more distortions. That search had two rounds, whose starts and forms are counted together, repeats included. The second had more and other distortions, and handed up to twice as many forms to r²SCAN. HSE06 relaxed the lowest of them and further starts, with the charge +2, +1, 0, −1, −2 or −3. Each charge's lowest state was then solved again, in every functional, with a free spin and a search for lower electronic states. A charge counts only if it stays at the defect. Its periodic images are removed by this study's own solution of Komsa and Pasquarello's model, with a Gaussian charge and a fitted dipole between layers of calculated permittivity, lined up at the far atoms. As a check, HSE06 relaxed each state again in a cell of twice the area, without that search. A layer's band edges are calculated apart, in the same functional on a k-mesh, and lined up by the potential at its inner atoms. They are the bulk material's, and lack a thin layer's confinement, though a monolayer's are those of the lone sheet. A crystal's have r²SCAN's shift from spin–orbit coupling, which nothing else has, and a glass's lie in the tails of its bands. No energy has vibrations or temperature.", "known_errors": "Against 10 measured levels of dangling bonds at Si and SiC under SiO₂, HSE06 was 0.58 eV off on average (28% of the gap). That failed our check, as it did no better between like cases than predicting no change. On Si its +1/0 levels were on average 0.31 eV too low (28%), and its 0/−1 levels 0.13 eV too high (12%). On SiC those of a C adatom over a second-layer C, which may not be the measured centre, were 2.01 eV too high (62%). Against 46 measured levels of main-group defects in bulk crystals, placed in the middle of such stacks' channels, HSE06 gave a value for 43, and was 0.13 eV off on average (7% of the gap). That missed our marks, but beat predicting no change between like cases. Against 24 measured levels of transition metals placed likewise, HSE06 was 0.18 eV off on average (13% of the gap). That passed our check. Against 9 measured levels in insulators, which are less surely assigned, HSE06 gave a value for 7, and was 0.54 eV off on average (8% of the insulator's calculated gap), mostly too low. That missed our marks, but beat predicting no change between like cases. Against 36 measured valence offsets at insulators, HSE06 was 0.73 eV off on average (36% of their size), mostly too low. That missed our marks, but beat predicting no change between like cases. HSE06's isotropic hyperfine couplings were a median of 22% from 9 measured ones. That missed our marks, but beat predicting no change between like cases. This stack's HSE06 barrier for holes from Si into amorphous Si₃N₄, as a mean over its interfaces, is 0.43 eV (23%) under the median of 5 laboratories' measurements. This stack's HSE06 barrier for electrons from the valence edge of Si into amorphous Si₃N₄, as a mean over its interfaces, is 0.20 eV (6%) under one laboratory's measurement. At the nitride's K centre (a dangling bond on Si with three N behind it), HSE06 had the neutral's spin on that Si, as measured, at 6 of 6 sites, and the measured negative U at 2 of 6 sites (with no value at 1). The mean of its two levels was 1.22 eV too low (27% of the gap). This is no independent check. A 4×4 k-mesh moved r²SCAN's formation energies of seven defects by up to 0.03 eV (about 1%) in a stack on Si that is 12 Å wide, and a Si vacancy's by 0.18 eV (about 5%) in one of 11 Å. The search for forms had one round unless the method says two, and it can miss a lower one, above all in a glass. After one round, a harder search put some charge over 0.1 eV lower in r²SCAN in 18 of 70 random defects, by 0.55 eV on average (19% of those formation energies) and up to 1.3. After two, a third round did so in 8 of 50 others, by 0.47 eV on average (23% of those formation energies) and up to 1.0. A state with fewer than two unpaired electrons had our DFT code's light search for lower electronic states, and its standard one lowered none of 180 such states. In 139 defects, VASP's r²SCAN levels on the same structures differed by 0.02 eV on average (0.8% of the first layer's HSE06 gap).", "notes": ["At a level outside the gap of Si, one of the two charges would in time give its carrier to those bands. It stays at the defect here, since this thin cell's gap is wider or its own atoms hold it."], "conventions": "Edges, levels and orbitals count from each functional's own valence edge of Si, where that layer comes nearest to the defect. A formation energy has the Fermi level there, and exchanges atoms with Si. A solid element has its r²SCAN structure, a dense k-mesh, and no spin unless it's Cr, Mn, Fe, Co or Ni. Atoms keep their numbers in the clean stack. The near atoms' places count from the defect's centre, with z across the layers. Each is at its periodic image nearest that, so a bond may cross the cell's edge. An IAO charge is an atom's charge in our DFT code's intrinsic atomic orbitals. A distortion includes any shift of whole layers against each other, which so small a cell can exaggerate.", "the_site_in_the_clean_stack_in_HSE06": {"atoms": [{"atom": "Si90", "bonds_angstrom": ["Si 2.325", "Si 2.331", "Si 2.332", "Si 2.335"], "bond_angles_degrees": [106.5, 106.6, 107.6, 107.9, 112.5, 115.9], "iao_charge": -0.01}], "distances_between_its_neighbours_angstrom": [3.73, 3.73, 3.76, 3.77, 3.87, 3.95]}, "band_edges_eV": {"HSE06": {"Si": {"valence": 0.0, "conduction": 1.13}, "amorphous Si₃N₄": {"valence": -1.55, "conduction": 2.9}}, "HISS": {"Si": {"valence": 0.0, "conduction": 1.41}, "amorphous Si₃N₄": {"valence": -1.83, "conduction": 3.45}}, "TASK": {"Si": {"valence": 0.0, "conduction": 1.0}, "amorphous Si₃N₄": {"valence": -1.44, "conduction": 3.08}}, "r²SCAN": {"Si": {"valence": 0.0, "conduction": 0.76}, "amorphous Si₃N₄": {"valence": -1.2, "conduction": 2.35}}, "G₀W₀ from HSE06, in the bulk crystal, on HSE06's scale, with no like correction to the defect's levels": {"known_error": "G₀W₀'s edges aren't shown to be better than the hybrids'. It has no vertex terms or vibrations, its gap of Si is 1.41 eV, or 26% over the 1.12 measured at room temperature, and a start from r²SCAN made seven crystals' gaps 6 to 15% narrower.", "Si": {"valence": -0.55, "conduction": 0.86}}}, "lowest held charges as the Fermi level rises through the gap of Si": {"HSE06": ["0", "−1", "−2"], "HISS": ["+2", "+1", "0", "−1"], "TASK": ["0", "−1", "−2"], "r²SCAN": ["0", "−1"]}, "charge_transition_levels": [{"charges": "+2/+1", "eV": {"HSE06": -0.13, "HISS": 0.02, "TASK": -0.41, "r²SCAN": -0.3}, "against Si": {"under the valence edge": ["HSE06", "TASK", "r²SCAN"], "in the gap": ["HISS"]}, "in_HSE06": {"both_charges_can_be_the_lowest": true, "mass_weighted_distortion_angstrom_root_u": 2.4, "from the edges of Si, eV": {"over_valence": -0.13, "under_conduction": 1.25}, "from the edges of amorphous Si₃N₄, eV": {"over_valence": 1.42, "under_conduction": 3.03}, "at the fixed atoms of charge +2": {"vertical_level_eV": 0.04, "relaxation_energy_eV": 0.16}, "at the fixed atoms of charge +1": {"vertical_level_eV": -0.3, "relaxation_energy_eV": 0.17}, "eV in a cell of twice the area": -0.11}}, {"charges": "+1/0", "eV": {"HSE06": -0.13, "HISS": 0.12, "TASK": -0.37, "r²SCAN": -0.21}, "against Si": {"under the valence edge": ["HSE06", "TASK", "r²SCAN"], "in the gap": ["HISS"]}, "in_HSE06": {"both_charges_can_be_the_lowest": true, "mass_weighted_distortion_angstrom_root_u": 5.0, "from the edges of Si, eV": {"over_valence": -0.13, "under_conduction": 1.25}, "from the edges of amorphous Si₃N₄, eV": {"over_valence": 1.42, "under_conduction": 3.02}, "at the fixed atoms of charge +1": {"vertical_level_eV": 0.24, "relaxation_energy_eV": 0.37}, "eV in a cell of twice the area": -0.04}}, {"charges": "0/−1", "eV": {"HSE06": 0.96, "HISS": 1.17, "TASK": 0.82, "r²SCAN": 0.69}, "against Si": {"in the gap": ["HSE06", "HISS", "TASK", "r²SCAN"]}, "in_HSE06": {"both_charges_can_be_the_lowest": true, "mass_weighted_distortion_angstrom_root_u": 2.9, "from the edges of Si, eV": {"over_valence": 0.96, "under_conduction": 0.17}, "from the edges of amorphous Si₃N₄, eV": {"over_valence": 2.5, "under_conduction": 1.94}, "at the fixed atoms of charge 0": {"vertical_level_eV": 1.22, "relaxation_energy_eV": 0.26}, "at the fixed atoms of charge −1": {"vertical_level_eV": 0.7, "relaxation_energy_eV": 0.26}, "eV in a cell of twice the area": 0.93}}, {"charges": "−1/−2", "eV": {"HSE06": 1.12, "HISS": 1.48, "TASK": 0.99, "r²SCAN": 0.9}, "against Si": {"in the gap": ["HSE06", "TASK"], "over the conduction edge": ["HISS", "r²SCAN"]}, "in_HSE06": {"both_charges_can_be_the_lowest": true, "mass_weighted_distortion_angstrom_root_u": 3.3, "from the edges of Si, eV": {"over_valence": 1.12, "under_conduction": 0.01}, "from the edges of amorphous Si₃N₄, eV": {"over_valence": 2.67, "under_conduction": 1.78}, "at the fixed atoms of charge −1": {"vertical_level_eV": 1.45, "relaxation_energy_eV": 0.33}, "at the fixed atoms of charge −2": {"vertical_level_eV": 0.79, "relaxation_energy_eV": 0.33}, "eV in a cell of twice the area": 1.13}}], "U = E(q+1) + E(q−1) − 2E(q), in eV, by q": {"+1": {"HSE06": 0.0, "HISS": 0.1, "TASK": 0.04, "r²SCAN": 0.09}, "0": {"HSE06": 1.08, "HISS": 1.05, "TASK": 1.19, "r²SCAN": 0.9}, "−1": {"HSE06": 0.16, "HISS": 0.31, "TASK": 0.16, "r²SCAN": 0.21}}, "charge_states": [{"charge": "+2", "formation_energy_eV": {"HSE06": 3.56, "HISS": 3.76, "r²SCAN": 3.68}, "in_HSE06": {"net_spin_moment_mu_B": 0, "atoms": [{"atom": "Si99", "bonds_angstrom": {"Si106": 2.352, "Si87": 2.362, "Si108": 2.426}, "bond_angles_degrees": [91.1, 98.5, 103.5], "iao_charge": -0.06, "iao_charge_in_the_clean_stack": -0.01}, {"atom": "Si79", "bonds_angstrom": {"Si70": 2.389, "Si89": 2.394, "Si64": 2.467}, "bond_angles_degrees": [100.2, 102.5, 109.4], "iao_charge": -0.02, "iao_charge_in_the_clean_stack": 0.0}, {"atom": "Si81", "bonds_angstrom": {"Si67": 2.315, "Si72": 2.32, "Si88": 2.329}, "bond_angles_degrees": [114.3, 116.7, 118.7], "iao_charge": 0.18, "iao_charge_in_the_clean_stack": 0.0}, {"atom": "Si93", "bonds_angstrom": {"Si100": 2.276, "Si103": 2.289, "Si85": 2.298}, "bond_angles_degrees": [107.9, 117.4, 120.7], "iao_charge": 0.15, "iao_charge_in_the_clean_stack": -0.01}], "distances_across_the_defect_angstrom": {"Si99–Si79": 2.8, "Si99–Si81": 3.76, "Si79–Si93": 3.84, "Si99–Si93": 3.95, "Si79–Si81": 4.02, "Si81–Si93": 4.31}, "largest_move_of_a_host_atom_angstrom": {"within 5 Å": 0.48, "beyond": 0.48}, "localised_orbitals": [{"eV": 0.04, "spin": "both", "filling": 0.0, "share_on_the_near_atoms": 0.65, "largest_shares": {"Si81": 0.2, "Si93": 0.16, "Si79": 0.04, "Si99": 0.04}}, {"eV": 0.38, "spin": "both", "filling": 0.0, "share_on_the_near_atoms": 0.66, "largest_shares": {"Si93": 0.19, "Si81": 0.18, "Si79": 0.04, "Si99": 0.04}}, {"eV": 0.93, "spin": "both", "filling": 0.0, "share_on_the_near_atoms": 0.65, "largest_shares": {"Si79": 0.17, "Si99": 0.16, "Si64": 0.06, "Si108": 0.06}}], "included_correction_for_periodic_images_eV": 0.24, "near_atoms_angstrom": {"Si99": [-1.67, 0.19, 0.95], "Si79": [-0.22, 1.75, -0.86], "Si81": [-0.03, -2.22, -1.43], "Si93": [2.24, -0.02, 1.49], "Si64": [1.75, 1.86, -2.34], "Si108": [-1.84, -1.71, 2.46], "Si70": [-1.97, 1.96, -2.48], "Si106": [-1.89, 1.69, 2.75], "Si67": [1.93, -1.86, -2.61], "Si72": [-1.96, -1.86, -2.66], "Si103": [1.81, -1.9, 2.74], "Si89": [-0.04, 3.79, 0.38], "Si87": [-3.84, 0.1, 0.03], "Si100": [1.92, 1.79, 2.83], "Si88": [-0.01, -3.95, 0.13], "Si85": [4.01, 0.04, 0.04], "Si115": [0.01, 1.11, 4.01]}}, "change of HSE06's formation energy in a cell of twice the area, eV": -0.05, "higher_forms_without_the_electronic_search": {"r²SCAN": [{"eV_higher": 1.74, "net_spin_moment_mu_B": 0, "new_bonds_angstrom": {"Si93–N219": 1.89}, "broken_bonds_angstrom": {"Si186–N219": 3.91}}]}}, {"charge": "+1", "formation_energy_eV": {"HSE06": 3.43, "HISS": 3.78, "r²SCAN": 3.38}, "in_HSE06": {"net_spin_moment_mu_B": 1, "atoms": [{"atom": "Si99", "bonds_angstrom": {"Si106": 2.347, "Si87": 2.36, "Si108": 2.437}, "bond_angles_degrees": [90.7, 98.0, 103.6], "iao_charge": -0.04, "iao_charge_in_the_clean_stack": -0.01}, {"atom": "Si79", "bonds_angstrom": {"Si70": 2.387, "Si89": 2.393, "Si64": 2.479}, "bond_angles_degrees": [99.5, 101.8, 109.4], "iao_charge": 0.0, "iao_charge_in_the_clean_stack": 0.0}, {"atom": "Si81", "bonds_angstrom": {"Si67": 2.324, "Si88": 2.332, "Si72": 2.357}, "bond_angles_degrees": [109.6, 113.3, 114.4], "iao_charge": 0.05, "iao_charge_in_the_clean_stack": 0.0}, {"atom": "Si93", "bonds_angstrom": {"Si103": 2.307, "Si85": 2.309, "Si100": 2.319}, "bond_angles_degrees": [102.9, 111.0, 116.8], "iao_charge": 0.04, "iao_charge_in_the_clean_stack": -0.01}], "distances_across_the_defect_angstrom": {"Si99–Si79": 2.75, "Si99–Si81": 3.6, "Si79–Si93": 3.66, "Si99–Si93": 3.76, "Si81–Si93": 3.82, "Si79–Si81": 3.84}, "largest_move_of_a_host_atom_angstrom": {"within 5 Å": 0.49, "beyond": 0.46}, "hirshfeld_spins": {"Si81": 0.25, "Si93": 0.21, "Si99": 0.05, "Si79": 0.05}, "hyperfine_couplings_MHz": [{"atom": "Si81", "isotope": "Si-29", "isotropic": -98.3, "principal_values": [-160.8, -67.6, -66.3]}, {"atom": "Si93", "isotope": "Si-29", "isotropic": -87.7, "principal_values": [-140.6, -61.9, -60.4]}, {"atom": "Si99", "isotope": "Si-29", "isotropic": -78.7, "principal_values": [-85.3, -76.4, -74.3]}, {"atom": "Si79", "isotope": "Si-29", "isotropic": -61.9, "principal_values": [-69.6, -59.2, -56.7]}], "localised_orbitals": [{"eV": -0.31, "spin": "up", "filling": 1.0, "share_on_the_near_atoms": 0.53, "largest_shares": {"Si93": 0.13, "Si81": 0.12, "Si79": 0.04, "Si99": 0.04}}, {"eV": 0.34, "spin": "down", "filling": 0.0, "share_on_the_near_atoms": 0.69, "largest_shares": {"Si93": 0.18, "Si81": 0.16, "Si79": 0.05, "Si99": 0.05}}, {"eV": 0.37, "spin": "up", "filling": 0.0, "share_on_the_near_atoms": 0.67, "largest_shares": {"Si93": 0.19, "Si81": 0.19, "Si100": 0.04, "Si72": 0.03}}, {"eV": 0.84, "spin": "down", "filling": 0.0, "share_on_the_near_atoms": 0.69, "largest_shares": {"Si81": 0.2, "Si93": 0.16, "Si79": 0.05, "Si99": 0.04}}], "included_correction_for_periodic_images_eV": 0.06, "near_atoms_angstrom": {"Si99": [-1.68, 0.22, 0.94], "Si79": [-0.25, 1.76, -0.84], "Si81": [0.04, -2.05, -1.26], "Si93": [2.04, -0.09, 1.33], "Si64": [1.73, 1.85, -2.32], "Si108": [-1.84, -1.69, 2.44], "Si72": [-1.89, -1.84, -2.59], "Si70": [-1.97, 1.98, -2.48], "Si106": [-1.91, 1.7, 2.75], "Si67": [1.94, -1.9, -2.61], "Si100": [1.91, 1.71, 2.78], "Si103": [1.83, -1.9, 2.73], "Si89": [-0.05, 3.81, 0.38], "Si87": [-3.86, 0.11, 0.04], "Si88": [0.0, -3.92, 0.13], "Si85": [3.97, 0.02, 0.05], "Si115": [0.0, 1.1, 4.0]}}, "change of HSE06's formation energy in a cell of twice the area, eV": -0.03}, {"charge": "0", "formation_energy_eV": {"HSE06": 3.3, "HISS": 3.9, "r²SCAN": 3.17}, "in_HSE06": {"net_spin_moment_mu_B": 0, "atoms": [{"atom": "Si99", "bonds_angstrom": {"Si106": 2.329, "Si87": 2.349, "Si108": 2.458}, "bond_angles_degrees": [90.5, 97.6, 104.6], "iao_charge": -0.03, "iao_charge_in_the_clean_stack": -0.01}, {"atom": "Si79", "bonds_angstrom": {"Si70": 2.365, "Si89": 2.382, "Si64": 2.499}, "bond_angles_degrees": [99.2, 101.2, 110.4], "iao_charge": 0.0, "iao_charge_in_the_clean_stack": 0.0}, {"atom": "Si81", "bonds_angstrom": {"Si67": 2.347, "Si88": 2.367, "Si72": 2.495}, "bond_angles_degrees": [98.8, 100.7, 108.9], "iao_charge": -0.01, "iao_charge_in_the_clean_stack": 0.0}, {"atom": "Si93", "bonds_angstrom": {"Si103": 2.335, "Si85": 2.347, "Si100": 2.461}, "bond_angles_degrees": [92.6, 97.9, 110.0], "iao_charge": -0.01, "iao_charge_in_the_clean_stack": -0.01}], "distances_across_the_defect_angstrom": {"Si99–Si79": 2.72, "Si81–Si93": 2.82, "Si99–Si81": 3.43, "Si79–Si93": 3.51, "Si99–Si93": 3.55, "Si79–Si81": 3.62}, "largest_move_of_a_host_atom_angstrom": {"within 5 Å": 0.53, "beyond": 0.46}, "localised_orbitals": [{"eV": 1.18, "spin": "both", "filling": 0.0, "share_on_the_near_atoms": 0.68, "largest_shares": {"Si81": 0.14, "Si93": 0.14, "Si79": 0.06, "Si72": 0.06}}, {"eV": 1.48, "spin": "both", "filling": 0.0, "share_on_the_near_atoms": 0.63, "largest_shares": {"Si79": 0.14, "Si99": 0.13, "Si64": 0.06, "Si93": 0.05}}], "included_correction_for_periodic_images_eV": 0.0, "near_atoms_angstrom": {"Si99": [-1.74, 0.29, 0.93], "Si81": [0.3, -1.75, -0.92], "Si79": [-0.32, 1.81, -0.82], "Si93": [1.76, -0.32, 1.03], "Si64": [1.7, 1.86, -2.3], "Si72": [-1.7, -1.74, -2.41], "Si108": [-1.85, -1.66, 2.42], "Si100": [1.84, 1.54, 2.63], "Si67": [1.97, -1.91, -2.56], "Si70": [-2.0, 2.04, -2.48], "Si106": [-1.94, 1.72, 2.76], "Si103": [1.85, -1.93, 2.72], "Si88": [0.05, -3.85, 0.13], "Si89": [-0.06, 3.86, 0.38], "Si85": [3.88, -0.02, 0.08], "Si87": [-3.91, 0.14, 0.06], "Si115": [-0.03, 1.08, 3.97]}}, "change of HSE06's formation energy in a cell of twice the area, eV": 0.06, "higher_forms_without_the_electronic_search": {"r²SCAN": [{"eV_higher": 0.09, "net_spin_moment_mu_B": 0}]}}, {"charge": "−1", "formation_energy_eV": {"HSE06": 4.26, "HISS": 5.08, "r²SCAN": 3.86}, "in_HSE06": {"net_spin_moment_mu_B": 1, "atoms": [{"atom": "Si99", "bonds_angstrom": {"Si87": 2.351, "Si106": 2.359, "Si108": 2.453}, "bond_angles_degrees": [89.1, 96.8, 102.0], "iao_charge": 0.0, "iao_charge_in_the_clean_stack": -0.01}, {"atom": "Si79", "bonds_angstrom": {"Si89": 2.388, "Si70": 2.393, "Si64": 2.488}, "bond_angles_degrees": [97.7, 100.7, 108.3], "iao_charge": 0.02, "iao_charge_in_the_clean_stack": 0.0}, {"atom": "Si81", "bonds_angstrom": {"Si88": 2.355, "Si67": 2.356, "Si72": 2.413}, "bond_angles_degrees": [100.5, 103.8, 105.6], "iao_charge": -0.12, "iao_charge_in_the_clean_stack": 0.0}, {"atom": "Si93", "bonds_angstrom": {"Si85": 2.331, "Si103": 2.354, "Si100": 2.393}, "bond_angles_degrees": [93.6, 100.4, 106.1], "iao_charge": -0.15, "iao_charge_in_the_clean_stack": -0.01}], "distances_across_the_defect_angstrom": {"Si99–Si79": 2.65, "Si81–Si93": 3.13, "Si99–Si81": 3.26, "Si79–Si93": 3.32, "Si99–Si93": 3.46, "Si79–Si81": 3.54}, "largest_move_of_a_host_atom_angstrom": {"within 5 Å": 0.54, "beyond": 0.41}, "hirshfeld_spins": {"Si81": 0.21, "Si93": 0.18, "Si72": 0.06, "Si100": 0.06}, "hyperfine_couplings_MHz": [{"atom": "Si81", "isotope": "Si-29", "isotropic": -347.3, "principal_values": [-393.3, -326.3, -322.3]}, {"atom": "Si93", "isotope": "Si-29", "isotropic": -351.1, "principal_values": [-389.2, -334.1, -329.9]}, {"atom": "Si72", "isotope": "Si-29", "isotropic": -60.0, "principal_values": [-71.5, -55.4, -53.0]}, {"atom": "Si100", "isotope": "Si-29", "isotropic": -35.5, "principal_values": [-48.4, -29.8, -28.3]}], "localised_orbitals": [{"eV": 0.11, "spin": "up", "filling": 1.0, "share_on_the_near_atoms": 0.61, "largest_shares": {"Si81": 0.11, "Si93": 0.09, "Si79": 0.06, "Si99": 0.06}}, {"eV": 0.28, "spin": "down", "filling": 1.0, "share_on_the_near_atoms": 0.65, "largest_shares": {"Si81": 0.12, "Si93": 0.12, "Si79": 0.06, "Si99": 0.06}}, {"eV": 0.73, "spin": "up", "filling": 1.0, "share_on_the_near_atoms": 0.68, "largest_shares": {"Si81": 0.17, "Si93": 0.16, "Si72": 0.05, "Si100": 0.05}}, {"eV": 1.42, "spin": "down", "filling": 0.0, "share_on_the_near_atoms": 0.69, "largest_shares": {"Si81": 0.16, "Si93": 0.14, "Si79": 0.06, "Si99": 0.06}}, {"eV": 1.78, "spin": "up", "filling": 0.0, "share_on_the_near_atoms": 0.42, "largest_shares": {"Si79": 0.09, "Si99": 0.08, "Si64": 0.05, "Si56": 0.03}}, {"eV": 1.86, "spin": "down", "filling": 0.0, "share_on_the_near_atoms": 0.57, "largest_shares": {"Si79": 0.12, "Si99": 0.11, "Si64": 0.06, "Si93": 0.05}}], "included_correction_for_periodic_images_eV": 0.08, "near_atoms_angstrom": {"Si99": [-1.67, 0.23, 0.88], "Si79": [-0.26, 1.75, -0.78], "Si81": [0.09, -1.77, -1.0], "Si93": [1.77, -0.13, 1.07], "Si64": [1.71, 1.84, -2.28], "Si108": [-1.84, -1.67, 2.42], "Si72": [-1.79, -1.84, -2.5], "Si67": [1.88, -1.91, -2.53], "Si100": [1.91, 1.62, 2.71], "Si70": [-1.96, 1.99, -2.45], "Si106": [-1.91, 1.69, 2.72], "Si103": [1.87, -1.85, 2.68], "Si89": [-0.04, 3.83, 0.38], "Si88": [0.02, -3.86, 0.09], "Si87": [-3.87, 0.11, 0.06], "Si85": [3.9, 0.01, 0.13], "Si115": [0.01, 1.1, 3.97]}}, "change of HSE06's formation energy in a cell of twice the area, eV": 0.04, "higher_forms_without_the_electronic_search": {"r²SCAN": [{"eV_higher": 0.05, "net_spin_moment_mu_B": 1}]}}, {"charge": "−2", "formation_energy_eV": {"HSE06": 5.38, "HISS": 6.56, "r²SCAN": 4.75}, "in_HSE06": {"net_spin_moment_mu_B": 0, "atoms": [{"atom": "Si99", "bonds_angstrom": {"Si87": 2.357, "Si108": 2.439, "Si106": 2.446}, "bond_angles_degrees": [85.3, 95.2, 95.6], "iao_charge": 0.0, "iao_charge_in_the_clean_stack": -0.01}, {"atom": "Si79", "bonds_angstrom": {"Si89": 2.378, "Si70": 2.446, "Si64": 2.45}, "bond_angles_degrees": [95.4, 101.3, 104.0], "iao_charge": -0.03, "iao_charge_in_the_clean_stack": 0.0}, {"atom": "Si81", "bonds_angstrom": {"Si88": 2.353, "Si72": 2.386, "Si67": 2.414}, "bond_angles_degrees": [98.0, 101.0, 104.8], "iao_charge": -0.13, "iao_charge_in_the_clean_stack": 0.0}, {"atom": "Si93", "bonds_angstrom": {"Si85": 2.328, "Si100": 2.367, "Si103": 2.403}, "bond_angles_degrees": [91.9, 100.7, 101.9], "iao_charge": -0.19, "iao_charge_in_the_clean_stack": -0.01}], "distances_across_the_defect_angstrom": {"Si99–Si79": 2.7, "Si99–Si81": 2.83, "Si79–Si93": 3.03, "Si81–Si93": 3.21, "Si99–Si93": 3.32, "Si79–Si81": 3.45}, "largest_move_of_a_host_atom_angstrom": {"within 5 Å": 0.62, "beyond": 0.21}, "localised_orbitals": [{"eV": 0.82, "spin": "both", "filling": 1.0, "share_on_the_near_atoms": 0.68, "largest_shares": {"Si81": 0.14, "Si93": 0.12, "Si79": 0.06, "Si99": 0.06}}, {"eV": 0.84, "spin": "both", "filling": 1.0, "share_on_the_near_atoms": 0.67, "largest_shares": {"Si93": 0.11, "Si79": 0.09, "Si99": 0.08, "Si81": 0.08}}, {"eV": 2.1, "spin": "both", "filling": 0.0, "share_on_the_near_atoms": 0.54, "largest_shares": {"Si79": 0.1, "Si99": 0.1, "Si81": 0.05, "Si93": 0.05}}], "included_correction_for_periodic_images_eV": 0.3, "near_atoms_angstrom": {"Si99": [-1.57, 0.01, 0.78], "Si79": [-0.09, 1.71, -0.71], "Si81": [-0.11, -1.73, -0.92], "Si93": [1.75, 0.03, 1.02], "Si64": [1.77, 1.91, -2.3], "Si67": [1.76, -1.85, -2.43], "Si108": [-1.88, -1.74, 2.45], "Si106": [-1.87, 1.57, 2.63], "Si70": [-1.85, 1.96, -2.38], "Si103": [1.86, -1.77, 2.61], "Si72": [-1.86, -1.89, -2.53], "Si100": [1.94, 1.66, 2.73], "Si87": [-3.82, 0.06, 0.08], "Si89": [-0.01, 3.83, 0.36], "Si88": [-0.02, -3.86, 0.08], "Si85": [3.91, 0.04, 0.16], "Si115": [0.02, 1.09, 3.95]}}, "change of HSE06's formation energy in a cell of twice the area, eV": 0.05, "higher_forms_without_the_electronic_search": {"r²SCAN": [{"eV_higher": 0.21, "net_spin_moment_mu_B": 0, "new_bonds_angstrom": {"Si79–Si81": 2.45, "Si81–Si93": 2.53, "Si81–Si99": 2.5}, "broken_bonds_angstrom": {"Si72–Si81": 2.68, "Si81–Si88": 3.2}}]}}], "charges_tried_and_not_held": {"HSE06": {"−3": "an electron lay in the stack's own empty states, wholly or in part"}, "r²SCAN": {"+4": "a hole lay in the stack's own filled states, wholly or in part", "+3": "a hole lay in the stack's own filled states, wholly or in part", "−3": "an electron lay in the stack's own empty states, wholly or in part", "−4": "an electron lay in the stack's own empty states, wholly or in part"}}, "agreement_of_the_functionals": {"formation_energies_of_one_sign": "5 of 5"}, "run_times": ["r²SCAN relaxation in our DFT code, 59 runs (252 to 253 atoms): 48 to 2,359 s each on 16 vCPUs (AMD EPYC, AMD EPYC 9755, Intel Xeon, Intel Xeon 6975P-C, Intel Xeon Platinum 8375C).", "search of the defect's forms with the learned potential PET-MAD, 2 runs (252 atoms): 390 to 393 s each on 16 vCPUs (AMD EPYC, Intel Xeon).", "r²SCAN single point with a search for lower states in our DFT code, 6 runs (252 to 253 atoms): 81 to 866 s each on 16 vCPUs (AMD EPYC, Intel Xeon).", "r²SCAN rough single points on the proposed forms in our DFT code, 6 runs (252 atoms): 77 to 217 s each on 16 vCPUs (Intel Xeon, Intel Xeon 6975P-C).", "relaxations with a learned potential, and not DFT, 10 runs (252 atoms): 6 to 14 s each on one shared H100.", "HSE06 relaxation in our DFT code, 7 runs (252 to 253 atoms): 280 to 2,589 s each on 16 vCPUs (AMD EPYC, Intel Xeon, Intel Xeon 6975P-C).", "HSE06 single point with a search for lower states in our DFT code, 13 runs (252 to 253 atoms): 389 to 4,227 s each on 32 vCPUs (AMD EPYC, Intel Xeon).", "HISS single point with a search for lower states in our DFT code, 6 runs (252 to 253 atoms): 376 to 922 s each on 32 vCPUs (AMD EPYC, Intel Xeon).", "TASK single point with a search for lower states in our DFT code, 6 runs (252 to 253 atoms): 80 to 496 s each on 16 vCPUs (AMD EPYC, Intel Xeon).", "HSE06 relaxation in our DFT code (506 atoms): 34 s on one H200.", "HSE06 relaxation in our DFT code, 3 runs (505 atoms): 752 to 1,559 s each on 32 vCPUs (AMD EPYC, Intel Xeon).", "HSE06 relaxation in our DFT code, 2 runs (505 atoms): 71 to 77 s each on one H100."]}